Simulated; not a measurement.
{"formula": "Mo0.75Sn0.25O2", "space_group": "P4_2/mnm", "property": "random alloy", "of": {"alloy": "Mo1-xSnxO2", "x": 0.25}, "method": {"name": "r²SCAN+U (U = 2.7 eV on Mo) on a special quasirandom cell of 60 atoms, at 0 K and without the entropy of mixing", "program": "The DFT code, and icet 4.0 for the arrangement", "known_error": "We have no test on such alloys, and in our tests on eight alloys of two metals, the mixing energy missed the measured or fitted one by 17 meV per atom on average, and by 48 in Cu–Au."}, "notes": ["r²SCAN+U can choose the wrong magnetic order for an end member, or give one to a crystal that really has none.", "The distances are means over each shared site's 6 nearest atoms.", "The formation energy is relative to Mo's fitted energy, grey Sn and O₂'s fitted energy."], "caution": "Some of these results are doubtful; see the notes after them.", "structure": {"cell": {"a": 4.684, "c": 3.204}, "sites": [[{"Mo": 0.75, "Sn": 0.25}, "2a", 0, 0, 0], ["O", "4f", 0.3032, 0.3032, 0]], "relaxed_in": "r²SCAN+U", "starting_structure": "one between the relaxed MoO2 and SnO2, both begun in the structure of MoO2, which is a calculated one from the Materials Project"}, "values": {"mixing_energy_meV_per_atom": 13.3, "interaction_parameter_eV_per_shared_site": 0.214, "formation_energy_eV_per_atom": -2.018, "net_spin_moment_μB_per_atom": 0.5, "mean_sizes_of_spin_moments_in_atomic_spheres_μB": {"Mo": 1.19}, "density_g_per_cm3": 6.31, "volume_Å3_per_atom": 11.72, "volume_above_vegards_law_percent": 0.2, "mean_nearest_neighbour_distances_Å": {"Mo–O": 2.04, "Sn–O": 2.06}}, "ground_state": {"method": "r²SCAN+U", "program": "dft", "energy_above_hull_meV_per_atom": 13}, "notes_on_the_results": {"notes": ["The cell has no gap in r²SCAN+U, so HSE06 wasn't run.", "The mixing energy takes the end members on the cell's own k-points, and would be 13.2 meV per atom with them on their usual meshes. In our tests on small cells of metals, the k-points left errors of up to 4 meV per atom in the mixing energy.", "The cell's spins were started in the ferromagnetic order that was found for MoO2, with its ions' orbitals filled as in the end members. No other start was tried, so a lower state may exist, and a real alloy's spins may be disordered. The mixing energy is taken from each end member's own lowest state, which for SnO2 has no moments.", "The cell comes out as a metal with its U, which suits insulators: a U favours moments, and an order of charges or orbitals that would open a gap can be missed.", "The structure is the supercell's average, in MoO2's symmetry, and the atoms lie up to 0.05 Å from its sites. A learned potential took the relaxation's first steps, and DFT finished it."]}, "run_times": {"this_property": ["r²SCAN+U single point, 32 runs: from 3 s (6 atoms, 72 k-points, spin-polarised, light settings) to 52 s (24 atoms, 324 k-points, spin-polarised) on 4 vCPUs, summing to 6.0 min.", "r²SCAN+U single point, 4 runs (spin-polarised): from 5 s (6 atoms, 1,296 k-points) to 19 s (24 atoms, 324 k-points) on 16 vCPUs (AMD EPYC), summing to 38 s.", "r²SCAN+U search for the lowest filling of the orbitals, 3 runs (6 atoms, 54 k-points, spin-polarised, light settings): 5 s to 1.7 min each on 4 vCPUs (Intel Xeon), summing to 2.0 min.", "r²SCAN+U relaxation, 3 runs (6 atoms, spin-polarised): from 12 s (512 k-points, 3 steps) to 19 s (192 k-points, 5 steps) on 4 vCPUs, summing to 50 s.", "r²SCAN+U relaxation, 4 runs (spin-polarised): from 8 s (12 atoms, 175 k-points, 7 steps) to 18 s (24 atoms, 128 k-points, 7 steps) on 16 vCPUs (AMD EPYC), summing to 48 s.", "r²SCAN+U single point with band energies, 2 runs (6 atoms, 1,296 k-points, spin-polarised): 13 s (bands at 15 k-points) and 33 s (bands at 282 k-points) on 4 vCPUs.", "The learned potential PET-MAD, first guess at the structure, which DFT may not use (6 atoms): 12 s on 4 vCPUs (Intel Xeon).", "r²SCAN single point, 4 runs (6 atoms): from 7 s (504 k-points) to 30 s (1,440 k-points) on 4 vCPUs (Intel Xeon), summing to 54 s.", "r²SCAN relaxation, 3 runs (6 atoms): from 5 s (72 k-points, 2 steps) to 10 s (175 k-points, 6 steps) on 4 vCPUs, summing to 21 s.", "r²SCAN single point with band energies, 2 runs (6 atoms, 504 k-points): 5 s (bands at 3 k-points) and 8 s (bands at 93 k-points) on 4 vCPUs.", "The learned potential PET-OMat, relaxations of the shaken end members, with the choice of their supercell (60 atoms): 23 s on 4 vCPUs (Intel Xeon).", "icet and the learned potential PET-OMat, search for a special quasirandom structure, and its relaxation to start DFT from (60 atoms): 25 s on 4 vCPUs (Intel Xeon).", "r²SCAN+U relaxation, unconverged (60 atoms, 60 k-points, spin-polarised, 6 steps): 11 min on 16 vCPUs (AMD EPYC).", "r²SCAN+U relaxation (60 atoms, 60 k-points, spin-polarised, 6 steps): 7.5 min on 16 vCPUs (AMD EPYC).", "r²SCAN+U single point (60 atoms, 144 k-points, spin-polarised): 6.3 min on 16 vCPUs (AMD EPYC).", "r²SCAN+U single point (6 atoms, 1,440 k-points, spin-polarised): 59 s on 4 vCPUs (Intel Xeon).", "Together these used 7.9 vCPU-hours.", "Its runs, timed or not, include those on its pure end members."]}}